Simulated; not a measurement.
{"formula": "CaTi2O(PO4)2", "space_group": "Pnma", "property": "band gap", "method": {"name": "HSE06, without phonons or spin–orbit coupling", "program": "dft", "known_error": "In our tests on seven magnetic oxides of Ti or V, HSE06's gap was 0.9 to 2.2 eV wider than the measured one."}, "notes": ["HSE06 can hold up moments and open a false gap in a compound that is really a metal, as many with one d electron or a mixed valence are.", "The remaining notes are on the crystal's structure and ground state.", "r²SCAN+U can choose the wrong magnetic order, or give one to a crystal that really has none.", "A U can give moments to a compound with one d electron that really has none, as it does the metal SrVO₃, and VO₂, whose ions really pair."], "caution": "The crystal's structure or ground state is in some doubt; see the notes after the results.", "values": {"band_gap_eV": 2.26, "gap_type": "direct", "valence_top_at": "Γ", "conduction_bottom_at": "Γ", "least_direct_gap_eV": 2.26, "sizes_of_the_largest_moments_within_atomic_spheres_μB": {"Ti": 0.72}}, "structure": {"cell": {"a": 14.327, "b": 6.551, "c": 7.379}, "sites": [["Ca", "4c", 0.2192, 0.25, 0.1071], ["Ti", "4a", 0, 0, 0], ["Ti", "4c", 0.12, 0.25, 0.6516], ["P", "4c", 0.3113, 0.25, 0.6203], ["P", "4c", 0.4296, 0.25, 0.1377], ["O", "4c", 0.007, 0.25, 0.499], ["O", "4c", 0.065, 0.25, 0.8845], ["O", "4c", 0.24, 0.25, 0.464], ["O", "4c", 0.2524, 0.25, 0.7937], ["O", "4c", 0.4756, 0.25, 0.3301], ["O", "8d", 0.1268, 0.5565, 0.1144], ["O", "8d", 0.1356, 0.5647, 0.6258]], "relaxed_in": "r²SCAN+U (U = 1.4 eV on Ti)", "starting_structure": "a calculated one from the Materials Project"}, "ground_state": {"method": "r²SCAN+U", "program": "dft", "energy_above_hull_meV_per_atom": 0, "band_gap_eV": 1.14, "magnetic_order": "ferromagnetic", "kind_of_order_is_decided_in_this_method": false}, "notes_on_the_results": {"notes": ["Both edges belong to the majority spin.", "The remaining notes are on the crystal's structure and ground state.", "The magnetic order is undecided, since the lowest states are too close to rank with confidence."]}, "run_times": {"this_property": ["HSE06 single point with band energies (56 atoms, 18 k-points, bands at 6 k-points, spin-polarised): 6.2 min on 32 vCPUs (AMD EPYC)."]}}